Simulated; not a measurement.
{"formula": "MoCo2Rh", "space_group": "Cmcm", "property": "magnetic moments under pressure", "method": {"name": "r²SCAN, from cells of slightly less and more volume with the shape and atoms relaxed, at 0 K", "program": "dft", "known_error": "In our tests of r²SCAN on three strongly magnetic metals, the net moment's fall with pressure was within 12% of the measured one in two of them, but three times too small in YFe₂, and in 29 crystals whose d ln m/d ln V was 1 or more, another meta-GGA found no magnetic order in half, and typically differed by a factor of two in the rest."}, "notes": ["The remaining notes are on the crystal's structure and ground state.", "r²SCAN puts the magnetic metals Cr, Fe and Co too low in energy beside many of their compounds, so one that has been made can seem unstable, most of all where that element is among its competing phases.", "r²SCAN can give a metal moments that are too large, or that the real one lacks, and can choose the wrong order."], "structure": {"cell": {"a": 5.316, "b": 8.939, "c": 4.206}, "sites": [["Mo", "4c", 0, 0.1626, 0.25], ["Co", "8g", 0.2438, 0.9213, 0.25], ["Rh", "4c", 0, 0.6619, 0.25]], "relaxed_in": "r²SCAN", "starting_structure": "a calculated one from the Open Quantum Materials Database"}, "values": {"log_moment_slope_with_log_volume": 1.92, "hydrostatic_bulk_modulus_GPa": 244}, "ground_state": {"method": "r²SCAN", "program": "dft", "energy_above_hull_meV_per_atom": 70, "magnetic_order": "antiferromagnetic"}, "notes_on_the_results": {"notes": ["With 2% less and more volume (steps of 0.02 in ln V), and the shape and atoms relaxed, in the same magnetic order, the pressure changes by +5.11 and −4.63 GPa, which is a bulk modulus of 244 GPa. Each 1% of volume changes a by 0.34%, b by 0.33% and c by 0.33%.", "The integral of the spin density's size, which is 0.87 μB per atom, changes by −3.91% when squeezed and by +3.79% when stretched, so d ln m/d ln V is 1.92."]}, "run_times": {"this_property": ["r²SCAN relaxation in a fixed cell, 6 runs (16 atoms, 448 k-points, spin-polarised): from 23 s (1 step) to 44 s (3 steps) on 16 vCPUs, summing to 3.5 min."]}}